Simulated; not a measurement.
{"formula": "KPu2Cl6", "space_group": "P-31m", "property": "Bader charges", "method": {"name": "r²SCAN+U (U = 1 eV on Pu), with Bader's analysis of the density", "program": "our DFT code", "known_error": "In our tests on over 100 crystals, our DFT code's and VASP's mean charges of an element differed by 0.01 e in the median, and by about 0.3 e at most, in perchlorates, where our DFT code's match a calculation with all the electrons."}, "notes": ["A Bader charge is not an oxidation state: in a salt it's usually smaller, and in an alloy it also counts how the atoms share the space.", "Our own script averages the atoms' charges, and gives any maximum of the density on a bond between two like atoms of a non-metal or metalloid to those atoms.", "The values leave out spin–orbit coupling.", "The remaining notes are on the crystal's structure and ground state.", "In our tests, r²SCAN+U put plutonium's dihalides, Pu₂Cl₅ and Pu₂Br₅ 40 to 110 meV per atom below mixtures of the metal and the trihalide. That is doubtful, since a study of the phase diagram of Pu and PuCl₃ found no lower chloride (Los Alamos report LADC-5728).", "An order of f orbitals can distort a crystal far more here than it really does.", "The ground state's two gaps alone don't show whether spin–orbit coupling has inverted the bands.", "r²SCAN+U can choose the wrong magnetic order, or give one to a crystal that really has none."], "caution": "The crystal's structure or ground state is in some doubt; see the notes after the results.", "values": {"mean_charges_e": {"K": 0.89, "Pu": 1.84, "Cl": -0.76}, "mean_basin_volumes_Å3": {"K": 22.8, "Pu": 22.4, "Cl": 37.4}}, "structure": {"cell": {"a": 7.356, "c": 6.511}, "sites": [["K", "1a", 0, 0, 0], ["Pu", "2d", "1/3", "2/3", 0.5], ["Cl", "6k", 0.3618, 0, 0.2656]], "relaxed_in": "r²SCAN+U (U = 1 eV on Pu)", "starting_structure": "a calculated one from the Alexandria database"}, "ground_state": {"method": "r²SCAN+U", "program": "our DFT code", "energy_above_hull_meV_per_atom": 24, "magnetic_order": "ferromagnetic", "kind_of_order_is_decided_in_this_method": false}, "notes_on_the_results": {"notes": ["The basins leave out 4% of the cell, where the density is under 0.001 electrons per bohr³.", "The remaining notes are on the crystal's structure and ground state.", "The lowest calculated mixture of competing phases rests on the fitted energy of Pu, with which that metal's compounds can be off by 1 eV for each of its atoms. Alloys and other metal-rich compounds of Pu are left out in r²SCAN+U, and one of them might lower the mixture.", "The ground state's moments on plutonium are the spins alone, without the orbital moments that spin–orbit coupling brings. The real moments on plutonium, and their order, may be quite different, or they may vanish.", "The magnetic order is undecided, since the lowest states are too close to rank with confidence.", "An order of the f orbitals strains the crystal by up to 1.4% and shifts atoms by up to 0.09 Å, which is averaged out in the structure that is given."]}, "run_times": {"this_property": ["Our DFT code, r²SCAN+U single point with Bader charges (9 atoms, 120 k-points, spin-polarised): 1.8 min on 16 vCPUs (Intel Xeon)."]}}